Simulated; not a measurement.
{"formula": "UMnAl2", "space_group": "Cmcm", "property": "electric field gradients and quadrupole couplings", "method": {"name": "r²SCAN", "program": "dft", "known_error": "In our tests on 74 crystals, none a known magnet or with a U, 83 quadrupole couplings lay typically 10% from the measured ones, but small ones can be far off, and in four salts with nearly degenerate d orbitals Fe's Mössbauer splittings were mostly 1.6 to 3 times too large."}, "notes": ["The gradients are for atoms at rest. Vzz is the tensor's principal value of largest size. A coupling is the size of eQVzz/h, for the isotope's tabulated quadrupole moment Q (Stone, IAEA, INDC(NDS)-0833, 2021).", "Spin–orbit coupling is left out, which can move the gradients at and beside U. In our tests it moved some heavy elements' by next to nothing, and Bi's in Bi₂Se₃ by over half.", "The gradients are those of the magnetic state, whose order, uneven filling of the orbitals or slight distortion can give a site a gradient or an asymmetry that the structure's symmetry forbids. Where it makes a site's atoms differ, the largest is given. An NQR line leaves out the hyperfine field of that order, which would split it.", "The remaining notes are on the crystal's structure and ground state.", "A partly filled 5f shell has several states in r²SCAN, and a calculation can end in one that is up to 0.1 eV per atom above the lowest, with another gap and another ranking of the magnetic orders. In our tests, r²SCAN's volumes for metals with moments on uranium ran from 4% too small to 7% too large.", "DFT can miss strong correlation in the 5f bands of uranium, so the real states at the Fermi level may be quite different.", "r²SCAN can give a metal moments that are too large, or that the real one lacks, and can choose the wrong order."], "caution": "Some of these results are doubtful; see the notes after them.", "structure": {"cell": {"a": 4.364, "b": 8.994, "c": 7.011}, "sites": [["U", "4c", 0, 0.0533, 0.25], ["Mn", "4c", 0, 0.8293, 0.25], ["Al", "8f", 0, 0.3488, 0.0505]], "relaxed_in": "r²SCAN", "starting_structure": "a calculated one from the Open Quantum Materials Database"}, "values": {"sites": {"U": {"Vzz_1e21_V_per_m2": null}, "Mn": {"Vzz_1e21_V_per_m2": 9.3, "asymmetry": 0.37, "isotope": "55Mn", "quadrupole_coupling_size_MHz": 74.2, "highest_NQR_line_MHz": 21.7}, "Al": {"Vzz_1e21_V_per_m2": 0.76, "asymmetry": 0.51, "Vzz_axis": "at 82° to its shortest bond (to Mn)", "isotope": "27Al", "quadrupole_coupling_size_MHz": 2.71, "highest_NQR_line_MHz": 0.777}}}, "ground_state": {"method": "r²SCAN", "program": "dft", "energy_above_hull_meV_per_atom": 0, "magnetic_order": "ferrimagnetic"}, "notes_on_the_results": {"notes": ["In 10²¹ V/m², Vzz comes out as +55.7 (asymmetry 0.10) at U. That isn't given as a value, since the f shell may be partly filled, and this calculation can't be relied on for which of its orbitals are filled.", "By Löwdin's projections, Al's p orbital along the axis of Vzz holds 0.70 electrons, and the two across it 0.73 each on average. These counts move charge from anions to cations, so they compare only between sites with like neighbours, and to about 0.03 electron. In our tests an imbalance of under 0.2 electron followed the gradient poorly.", "At Mn, a coarser mesh of k-points may change the gradient by up to a quarter, or by 0.04 × 10²¹ V/m² where it is small.", "The remaining notes are on the crystal's structure and ground state.", "The ground state's moments on uranium are the spins alone, without the orbital moments that spin–orbit coupling brings. The real moments on uranium, and their order, may be quite different, and in many such metals they vanish."]}, "run_times": {"this_property": ["r²SCAN single point with electric field gradients, 2 runs (8 atoms, spin-polarised): 1.7 min (1,350 k-points) and 3.7 min (2,880 k-points) on 16 vCPUs (Intel Xeon).", "r²SCAN single point (8 atoms, 847 k-points, spin-polarised): 82 s on 16 vCPUs (Intel Xeon).", "Together these used 1.8 vCPU-hours."]}}